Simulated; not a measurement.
{"formula": "MnSn2O6", "space_group": "P4_2/mnm", "property": "lattice thermal conductivity", "of": {"temperature_K": 300}, "method": {"name": "the phonons' Boltzmann equation with three-phonon, four-phonon and isotope scattering but none by spins, and wave-like tunnelling between branches, on forces from r²SCAN+U", "program": "The DFT code, phono3py 4.13 and FourPhonon 1.3, with our own scripts for the force constants", "known_error": "In our test of r²SCAN near 300 K on 44 crystals that are bonded in three dimensions, it lay typically 13% above single crystals' measured values and 50% above polycrystals', and one in ten was off by a factor of 2. None of those was a metal or a magnet, or held hydrogen."}, "notes": ["The conductivity is a mean over directions, for the perfect lattice as it is at 0 K, whether or not that survives to this temperature.", "The force constants were fitted to the forces in 66 randomly displaced supercells, with Born charges found by perturbation theory with PBEsol+U, on the crystal as relaxed in that, with a U of 3.9 eV on Mn.", "The forces are those of the ferromagnetic state that was calculated, at 0 K. Heat that the spins carry is left out, and so is their scattering of phonons. That scattering would lower the lattice's part, above all where the spins are disordered. In our test at 300 K, MnF₂, MnO and MnTe, and NiO and Fe₂O₃ with a U, came out at 0.7 to 1.4 times their measured conductivities, but Cr₂O₃ at 3.4 times.", "The strongest bonds set the cubic forces' share, which says little of a loosely held atom.", "The carriers' medians are weighted by the heat that each mode carries, and that of the free path needn't be the product of the other two. These medians follow whichever modes still carry the heat, so more scattering can raise them.", "Branches are counted from the lowest at each wavevector.", "The phonons' mesh has 405 wavevectors, and a listed mode's share of the heat is that of all its equivalent wavevectors together. The modes nearest Γ also stand for the longer waves that the mesh misses, so their shares, and those of the lowest frequencies, depend on the mesh.", "Tunnelling between branches is in the conductivity, and is left out of the shares of the heat and of the medians.", "The grains' walls are taken to scatter every phonon. The values by axis within one grain include tunnelling.", "The crystal is taken as perfectly ordered, and any mixing of its elements on one kind of site, as in a solid solution, would usually lower the conductivity, and greatly if their masses differ widely.", "An element's sites are numbered in the order in which the structure lists them.", "The heat capacity and the diffusivity too are the vibrations' alone.", "Wavevectors q are in the reciprocal axes of the conventional cell.", "The values leave out spin–orbit coupling.", "The remaining notes are on the crystal's structure and ground state.", "In our tests on oxides, the gap in r²SCAN with a U missed measured ones by 0.5 eV on average, and was about as often too wide as too narrow.", "r²SCAN+U can choose the wrong magnetic order, or give one to a crystal that really has none."], "structure": {"cell": {"a": 4.641, "c": 9.306}, "sites": [["Mn", "2a", 0, 0, 0], ["Sn", "4e", 0, 0, 0.3339], ["O", "4f", 0.2928, 0.2928, 0], ["O", "8j", 0.3123, 0.3123, 0.3425]], "relaxed_in": "r²SCAN+U (U = 1.7 eV on Mn)", "starting_structure": "a calculated one from the Alexandria database"}, "values": {"conductivity_W_per_m_K": 29, "conductivity_by_axis_W_per_m_K": {"a": 28, "b": 28, "c": 33}, "isotopically_pure_conductivity_W_per_m_K": 31, "conductivity_in_100_nm_grains_W_per_m_K": 14, "conductivity_by_axis_within_one_100_nm_grain_W_per_m_K": {"a": 15, "b": 15, "c": 14}, "frequency_below_which_heat_is_carried_in_100_nm_grains_cm-1": {"50%": 118, "90%": 258}, "percent_of_heat_by_the_lowest_three_branches_in_100_nm_grains": 50, "lattice_thermal_diffusivity_mm2_per_s": 11, "isochoric_heat_capacity_MJ_per_m3_K": 2.71, "heat_carriers": {"median_free_path_nm": 110, "median_speed_km_per_s": 3.8, "median_lifetime_ps": 24, "percent_of_heat_capacity_that_carries_half_the_heat": 1.2}, "frequency_below_which_heat_is_carried_cm-1": {"50%": 85, "90%": 204}, "percent_of_heat_by_frequency_cm-1": {"0 to 50": 16, "50 to 100": 43, "100 to 150": 23, "150 to 200": 7, "200 to 250": 5, "250 to 300": 3, "over 300": 2}, "percent_of_heat_by_branch": {"1": 29, "2": 19, "3": 22, "4": 6, "5": 6, "6": 2, "7 to 54": 17}, "modes_that_carry_the_most_heat": [{"branch": 3, "at": "q = (0, 0, 1/5)", "equivalent_wavevectors": 2, "frequency_cm-1": 60, "speed_km_per_s": 8.3, "lifetime_ps": 140, "percent_of_heat": 5.5}, {"branch": 3, "at": "q = (1/9, 0, 1/5)", "equivalent_wavevectors": 8, "frequency_cm-1": 80, "speed_km_per_s": 7.4, "lifetime_ps": 44, "percent_of_heat": 5.4}, {"branch": 1, "at": "q = (1/9, 0, 1/5)", "equivalent_wavevectors": 8, "frequency_cm-1": 42, "speed_km_per_s": 3.8, "lifetime_ps": 120, "percent_of_heat": 3.8}, {"branch": 3, "at": "q = (1/9, 0, 0)", "equivalent_wavevectors": 4, "frequency_cm-1": 51, "speed_km_per_s": 6.3, "lifetime_ps": 63, "percent_of_heat": 3.4}, {"branch": 1, "at": "q = (1/9, 0, 0)", "equivalent_wavevectors": 4, "frequency_cm-1": 33, "speed_km_per_s": 4.0, "lifetime_ps": 140, "percent_of_heat": 3.1}, {"branch": 1, "at": "q = (2/9, 1/9, 1/5)", "equivalent_wavevectors": 16, "frequency_cm-1": 65, "speed_km_per_s": 4.2, "lifetime_ps": 37, "percent_of_heat": 2.1}, {"branch": 1, "at": "q = (1/9, 1/9, 1/5)", "equivalent_wavevectors": 8, "frequency_cm-1": 41, "speed_km_per_s": 3.4, "lifetime_ps": 87, "percent_of_heat": 2.1}, {"branch": 2, "at": "q = (1/9, 1/9, 1/5)", "equivalent_wavevectors": 8, "frequency_cm-1": 62, "speed_km_per_s": 4.6, "lifetime_ps": 50, "percent_of_heat": 2.0}], "heat_capacity_weighted_anharmonic_linewidth_percent_of_frequency": 0.78, "cubic_forces_at_classical_thermal_displacements_percent_of_harmonic": 13, "four_phonon_percent_of_heat_carrying_phonons_scattering": 3, "tunnelling_percent_of_conductivity": 1}, "ground_state": {"method": "r²SCAN+U", "program": "dft", "energy_above_hull_meV_per_atom": 40, "magnetic_order": "ferromagnetic"}, "notes_on_the_results": {"notes": ["The conductivity would be 3% higher without four-phonon scattering, and 1% higher in the relaxation-time approximation.", "Our own correction for the longest sound waves, which phono3py's mesh samples poorly, gives 14% of the conductivity.", "By the fitted force constants, the lowest optical mode at Γ is 106 cm⁻¹, moving the atoms mostly perpendicular to c, with 93% of its kinetic energy on Sn; and the lowest mode of the waves that double the cell, at Z, is 69 cm⁻¹, moving the atoms mostly perpendicular to c, with 72% of its kinetic energy on Sn, 17% on O (11% on O2) and 11% on Mn. A mode can be low because its atoms are heavy, so these shares needn't show which atom is held most loosely.", "A separate calculation of its harmonic spectrum, by frozen waves, found no imaginary mode at its own wavevectors."]}, "run_times": {"this_property": ["Drawing of randomly displaced supercells: 2 s on 4 vCPUs (AMD EPYC).", "r²SCAN+U single point, 70 runs (spin-polarised): from 16 s (54 atoms, 12 k-points) to 2.2 min (90 atoms, 3×3×3 k-mesh) on 16 vCPUs, summing to 41 min.", "PBEsol+U single point, 3 runs (18 atoms, spin-polarised): from 11 s (75 k-points) to 28 s (256 k-points) on 4 vCPUs (AMD EPYC), summing to 62 s.", "PBEsol+U relaxation (18 atoms, 100 k-points, spin-polarised, 6 steps): 11 s on 16 vCPUs (AMD EPYC).", "PBEsol+U single point with band energies (18 atoms, 192 k-points, bands at 66 k-points, spin-polarised): 13 s on 16 vCPUs (AMD EPYC).", "PBEsol+U single point with band energies, 3 runs (18 atoms, 192 k-points, spin-polarised): from 24 s (bands at 6 k-points) to 26 s (bands at 4 k-points) on 4 vCPUs (AMD EPYC), summing to 76 s.", "PBEsol+U DFPT permittivity and Born charges with their ground state (18 atoms, 128 k-points, further k-points of its own for the field's response, spin-polarised): 52 s on 16 vCPUs (AMD EPYC).", "phono3py and FourPhonon, phonon Boltzmann transport with three-phonon scattering and randomly sampled four-phonon processes, after a fit of force constants to given forces (18 atoms, 405 three-phonon q-points): 2.2 min on 16 vCPUs (Intel Xeon).", "Together these used 12 vCPU-hours."]}}